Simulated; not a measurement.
{"formula": "SrAs3", "space_group": "C2/m", "property": "Raman spectrum", "method": {"name": "harmonic modes at Γ, from force constants by displacements in r²SCAN+rVV10", "program": "The DFT code, with our own scripts for the modes and their symmetries", "known_error": "In our tests on 8 metals, half of 23 measured Raman lines were met within 2.1%, but three were 13 to 15% off."}, "notes": ["Only a few kinds of bond are examined in naming a mode's motion, so it may also stretch others.", "The lines' areas aren't calculated.", "The k-points can move a metal's low modes far: in our tests a denser mesh raised one by half in one metal, and made a large imaginary one real in another."], "caution": "Some of these results are doubtful; see the notes after them.", "values": {"lines_allowed_by_symmetry": 12, "strongest_line_cm-1": null, "strongest_line_percent_of_area": null, "strongest_line_efficiency_1e-9_per_cm_per_sr": null, "total_efficiency_1e-9_per_cm_per_sr": null, "lines": [{"frequency_cm-1": 61, "symmetry": "Bg", "kinetic_energy_and_motion": "As 51%, Sr 49%"}, {"frequency_cm-1": 95, "symmetry": "Ag", "kinetic_energy_and_motion": "Sr 76%, As 24%"}, {"frequency_cm-1": 102, "symmetry": "Bg", "kinetic_energy_and_motion": "As 98%"}, {"frequency_cm-1": 107, "symmetry": "Ag", "kinetic_energy_and_motion": "Sr 79%, As 21%"}, {"frequency_cm-1": 148, "symmetry": "Ag", "kinetic_energy_and_motion": "As 87%"}, {"frequency_cm-1": 153, "symmetry": "Bg", "kinetic_energy_and_motion": "As 54%, Sr 46%"}, {"frequency_cm-1": 170, "symmetry": "Ag", "kinetic_energy_and_motion": "As 74%, Sr 26%"}, {"frequency_cm-1": 208, "symmetry": "Ag", "kinetic_energy_and_motion": "As 98%; stretches As–As"}, {"frequency_cm-1": 233, "symmetry": "Bg", "kinetic_energy_and_motion": "As 99%; stretches As–As"}, {"frequency_cm-1": 237, "symmetry": "Ag", "kinetic_energy_and_motion": "As 100%; stretches As–As"}, {"frequency_cm-1": 246, "symmetry": "Bg", "kinetic_energy_and_motion": "As 99%; stretches As–As"}, {"frequency_cm-1": 252, "symmetry": "Ag", "kinetic_energy_and_motion": "As 97%; stretches As–As"}], "optical_modes_by_where_symmetry_allows_them": {"Raman": "7Ag + 5Bg", "infrared": "4Au + 5Bu"}}, "structure": {"cell": {"a": 9.61, "b": 7.674, "c": 5.88, "beta": 112.77}, "sites": [["Sr", "4i", 0.1634, 0, 0.3344], ["As", "4i", 0.4962, 0, 0.7873], ["As", "8j", 0.1387, 0.2324, 0.8059]], "relaxed_in": "r²SCAN+rVV10", "starting_structure": "a calculated one from the Materials Project"}, "ground_state": {"method": "r²SCAN+rVV10", "program": "dft", "energy_above_hull_meV_per_atom": 0, "magnetic_order": "none"}, "notes_on_the_results": {"notes": ["In r²SCAN+rVV10 the crystal has no gap, so any laser would be in resonance.", "A separate calculation of its harmonic spectrum, by frozen waves, found no imaginary mode at its own wavevectors."]}, "run_times": {"this_property": ["r²SCAN+rVV10 finite-difference Γ-point phonons with their ground state (8 atoms, 500 k-points): 5.4 min on 16 vCPUs (AMD EPYC)."]}}